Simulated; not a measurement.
{"formula": "Ca2Pt5Au5", "space_group": "Pmmm", "property": "optical response and colour of a metal", "method": {"name": "r²SCAN", "program": "dft", "known_error": "In our tests on 21 metals, its reflectance near 633 nm missed the measured one by 4 percentage points in the median, but by 19 to 28 in copper, TiN and AuAl₂, and in an earlier test by 38 in VN."}, "notes": ["The spectrum is that of independent particles, without local fields or spin–orbit coupling. The free electrons' damping isn't calculated, but taken as 0.1 eV. The transitions between bands are smeared by 0.1 eV, and their lifetimes, which would smooth peaks and dips, are left out.", "A reflectance is a flat surface's at normal incidence, and the colour is that of its mirror reflection in daylight. They and ε are means over polarisations. The film is free-standing and has that mean ε, and the sunlight is AM1.5G. The sphere is far smaller than the wavelength, and a value for a range is a mean over photon energy.", "r²SCAN puts the filled d bands of Au too high, so any transitions from them begin too low, in a true metal by some tenths of an eV.", "The lowest plasmon is taken as the first energy at which ε₁ rises through zero with an ε₂ under 2, or under 5 if that zero is sharp."], "values": {"unscreened_plasma_energy_of_free_electrons_eV": 4.36, "least_unscreened_plasma_energy_over_polarisations_eV": 3.66, "polarisation_of_plasmon_and_onset": "along a", "lowest_plasmon_eV": null, "interband_onset_eV": null, "reflectance_percent": {"450 nm": 54, "550 nm": 59, "633 nm": 60, "650 nm": 60}, "permittivity_at_633_nm": {"ε1": -6.3, "ε2": 21}, "interband_ε2": {"0.5 eV": 30, "0.75 eV": 28, "1 eV": 33, "1.25 eV": 40, "1.5 eV": 29, "2 eV": 20, "3 eV": 11, "5 eV": 5.0}, "plasmonic_quality_−ε1/ε2_at_633_nm": 0.3, "colour_CIELAB": {"L*": 81, "a*": 0, "b*": 4, "C*": 4}, "sunlight_absorbed_by_an_opaque_piece_percent": 40, "daylight_through_a_10_nm_film_percent": 25, "width_of_hyperbolic_range_eV": 0.0, "absorption_of_a_small_sphere_in_water_um2_per_um3": {"400 to 700 nm": 17, "700 to 1350 nm": 4.4}, "mean_interband_ε2_from_800_to_2500_nm": 33}, "structure": {"cell": {"a": 4.535, "b": 5.423, "c": 9.431}, "sites": [["Ca", "1a", 0, 0, 0], ["Ca", "1g", 0, 0.5, 0.5], ["Pt", "1d", 0.5, 0, 0.5], ["Pt", "4v", 0.5, 0.2512, 0.2544], ["Au", "1f", 0.5, 0.5, 0], ["Au", "2q", 0, 0, 0.3319], ["Au", "2r", 0, 0.5, 0.1752]], "relaxed_in": "r²SCAN", "starting_structure": "a calculated one from the Alexandria database"}, "ground_state": {"method": "r²SCAN", "program": "dft", "energy_above_hull_meV_per_atom": 25, "magnetic_order": "none"}, "notes_on_the_results": {"notes": ["The free electrons' plasma energy is 4.36 eV (5.1 along a, 4.2 along b and 3.7 along c). The plasmon is given for light polarised along a, where the crystal conducts best. That polarisation's ε₁ first rises through zero at 0.78 eV, but with an ε₂ of 39 that is too damped to count as a plasmon. That polarisation has no plasmon up to 24 eV.", "Up to 8 eV, the mean ε₂ of the transitions between bands has a local peak of 41 at 1.2 eV. For light polarised along a, the ε₂ of the transitions between bands is already over 1 at 0.3 eV, the lowest energy that is looked at, so no onset is given.", "At 633 nm, by axis, ε is −19 + 25i along a, −4.1 + 16i along b and 3.9 + 22i along c. Depending on the polarisation, it reflects 73% along a, 55% along b and 52% along c, a contrast of 21 points.", "The absorption of a small sphere of it in water has no strong, clear peak between 0.5 and 5 eV, but rises to 77 μm² per μm³ by 5 eV. The sphere's plasmon needs ε₁ near −3.5 and a small ε₂.", "From 5.21 eV to 6.81 eV, ε₁ is negative for one polarisation and positive for another, and that is the widest of several such stretches. But to count as hyperbolic it has to be larger in size than ε₂ in both, and no such range is 0.05 eV wide. Within that stretch it comes nearest at 5.89 eV, where ε is −0.83 + 3.5i along a, 1.1 + 4.5i along b and 0.88 + 4.7i along c."]}, "run_times": {"this_property": ["r²SCAN single point with independent-particle optics (12 atoms, 252 k-points, 126-point k-mesh for the optics, 207 bands, k·p interpolation between the k-points): 4.5 min on 4 vCPUs (Intel Xeon)."]}}